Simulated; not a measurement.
{"formula": "CuAmOSe", "space_group": "P4/nmm", "property": "relaxed structure and formation energy", "method": {"name": "r²SCAN", "program": "dft", "known_error": "On compounds of Pa to Cm in our tests, with or without rVV10, it missed over 50 measured formation enthalpies by 0.07 to 0.08 eV per atom and 147 volumes by 2.2% on average."}, "notes": ["DFT took every step of the relaxation. No distortion of lower symmetry was looked for, except any that an order of spins or orbitals brings, so the crystal may be unstable against one.", "The values with spin–orbit coupling rest on a further run, with no atom moved and the spins started along c. All the others leave it out. With Pa to Cm we haven't tested the coupling's effect on the formation energy against measurement, and it can differ much between functionals and between programs.", "The hull is built from a list of measured and predicted phases of these elements, in the same method. Most of those were relaxed by a learned potential and then loosely by DFT, which in a few left the potential's cell as it was.", "In our tests the cohesive energies of 22 transition metals missed by 0.4 eV per atom on average, and a compound carries its elements' errors in proportion.", "In our tests the cohesive energies of Th to Cm missed by up to 1 eV per atom.", "The density takes Am's mass number as 243.", "The states at the Fermi level are averaged over about 0.1 eV.", "Our list of phases has no other structure of this formula, so none was compared.", "Nearly all the compounds of Am from which the hull is built are copies of like elements' compounds, so a missing competing phase is likelier than usual.", "A partly filled 5f shell has several states in r²SCAN, and a calculation can end in one that is up to 0.1 eV per atom above the lowest, with another gap and another ranking of the magnetic orders. In our tests against measurement, r²SCAN bound trivalent americium too weakly, by about 0.8 eV for each Am atom, and tetravalent by 0.4. So it can make americium divalent where it really isn't.", "The moments on americium are the spins alone, without the orbital moment. In trivalent americium, the usual kind, the orbital moment cancels the spin, so americium may really have no moment.", "Americium has no stable isotope, so this crystal is radioactive.", "r²SCAN puts the filled 5f levels of americium too high and the empty ones too low, which can close a gap, and then makes its magnetic order unreliable.", "r²SCAN can give a metal moments that are too large, or that the real one lacks, and can choose the wrong order."], "caution": "Some of these results are doubtful; see the notes after them.", "values": {"formation_energy_eV_per_atom": -1.86, "energy_above_hull_meV_per_atom": 0, "cohesive_energy_eV_per_atom": 4.75, "band_gap_eV": 0.0, "states_at_fermi_level_per_eV_per_atom": 0.45, "unenhanced_sommerfeld_coefficient_mJ_per_K2_per_mol_of_atoms": 1.07, "density_g_per_cm3": 9.7, "volume_Å3_per_atom": 17.18, "magnetic_order": "ferromagnetic", "kind_of_order_is_decided_in_this_method": true, "net_moment_μB_per_formula_unit": 6.0, "formation_energy_with_spin_orbit_eV_per_atom": -1.903, "band_gap_with_spin_orbit_eV": 0.0, "states_at_fermi_level_with_spin_orbit_per_eV_per_atom": 0.64, "dimensions_of_bonding": 3, "is_polar": false, "nearest_neighbours_Å": {"Am–O": 2.32, "Cu–Se": 2.49}, "neighbours": {"Cu": "4 Se at 2.49 Å and 4 Cu at 2.79 Å [CuSe₄ tetrahedron, angles 105 to 112°]", "Am": "4 O at 2.32 Å and 4 Se at 3.25 Å [AmO₄Se₄ square antiprism]", "O": "4 Am at 2.32 Å", "Se": "4 Cu at 2.49 Å and 4 Am at 3.25 Å"}, "shortest_distances_of_other_pairs_Å": {"Am–Am": 3.71, "Cu–Am": 3.76}, "lowest_mixture_of_other_formulas": [{"formula": "Am2O2Se", "space_group": "P-3m1", "share_of_atoms": 0.625, "formation_energy_eV_per_atom": -2.859, "structure_is_by_analogy": true}, {"formula": "Cu3Se2", "space_group": "P-42_1m", "share_of_atoms": 0.312, "formation_energy_eV_per_atom": -0.191, "structure_is_from": "the Materials Project"}, {"formula": "Cu", "share_of_atoms": 0.062}], "energy_above_that_mixture_meV_per_atom": -13}, "structure": {"origin_choice": 2, "cell": {"a": 3.941, "c": 8.849}, "sites": [["Cu", "2a", 0.75, 0.25, 0], ["Am", "2c", 0.25, 0.25, 0.3616], ["O", "2b", 0.75, 0.25, 0.5], ["Se", "2c", 0.25, 0.25, 0.8279]], "relaxed_in": "r²SCAN", "before_relaxation": {"source": "a guess, made by putting other elements into another crystal's structure, with its cell estimated from like compounds, by learned potentials and a fit to DFT's volumes", "space_group": "P4/nmm", "origin_choice": 2, "cell": {"a": 3.95, "c": 8.766}, "sites": [["Cu", "2a", 0.75, 0.25, 0], ["Am", "2c", 0.25, 0.25, 0.3661], ["O", "2b", 0.75, 0.25, 0.5], ["Se", "2c", 0.25, 0.25, 0.8229]]}}, "notes_on_the_results": {"notes": ["Through its 4 Se, Cu shares edges with 4 Cu and 4 Am, and corners with 4 Cu (Cu–Se–Cu 105°) and 8 Am. Through its 4 O and 4 Se, Am shares faces with 4 Am, edges with 4 Cu and 4 Am, and corners with 8 Cu and 4 Am.", "The formation energy is relative to fcc Cu, distorted double hcp Am (antiferromagnetic in r²SCAN, unlike the real metal), O₂ molecules and trigonal Se.", "The relaxed crystal is itself among the listed phases, one built by analogy with a form of SmCuOSe.", "Spin–orbit coupling's change in the states at the Fermi level is so large that it may come from a sharp peak in the density of states, and is then unreliable."]}, "run_times": {"relaxation_and_ground_state": ["r²SCAN single point, 6 runs (spin-polarised): from 51 s (8 atoms, 64 k-points) to 1.9 min (16 atoms, 128 k-points, light settings) on 4 vCPUs (Intel Xeon), summing to 7.5 min.", "r²SCAN single point, 5 runs (spin-polarised): from 22 s (16 atoms, 128 k-points, light settings) to 2.6 min (32 atoms, 64 k-points, light settings) on 16 vCPUs (Intel Xeon), summing to 6.6 min.", "r²SCAN relaxation (8 atoms, 294 k-points, spin-polarised, 7 steps): 96 s on 16 vCPUs (Intel Xeon).", "r²SCAN single point with band energies (8 atoms, 648 k-points, bands at 160 k-points, spin-polarised): 46 s on 16 vCPUs (Intel Xeon).", "r²SCAN single point with band energies (8 atoms, 648 k-points, bands at 3 k-points, spin-polarised): 1.7 min on 4 vCPUs (Intel Xeon).", "r²SCAN single point with density of states (8 atoms, 128 k-points, 1,024-point k-mesh for the density of states, spin-polarised): 31 s on 16 vCPUs (Intel Xeon).", "r²SCAN+SOC single point with density of states (8 atoms, 128 k-points, 1,024-point k-mesh for the density of states): 2.3 min on 16 vCPUs (Intel Xeon).", "Together these used 3.8 vCPU-hours."]}}